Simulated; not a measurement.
{"formula": "Rb3FeS3", "space_group": "P2_1/c", "property": "infrared spectrum", "method": {"name": "r²SCAN+rVV10, from the harmonic vibrations at Γ and the Born charges, with those charges from Berry phases, and with the electronic permittivity in HSE06", "program": "dft", "known_error": "In our tests of r²SCAN on 200 measured infrared and Raman lines of 41 crystals, half of the frequencies were within 1.6% and nine in ten within 7%, soft ones worst, but no intensity was compared with a measurement; none of those tests was on a magnet."}, "notes": ["In our tests HSE06's electronic permittivity was 5% below the measured one in MnO, and 7 to 25% below PBEsol+U's in four oxides.", "By symmetry, the optical modes are 21Ag + 21Bg, seen in Raman spectra alone; and 20Au + 19Bu, seen in infrared spectra alone.", "Only a few kinds of bond are examined in naming a mode's motion, so it may also stretch others.", "The lines are at their harmonic, transverse frequencies. Stability away from Γ wasn't calculated. Intensities are areas, averaged over directions and for a mole of the formula as it's written. A relative one has the largest as 100, and is null where symmetry forbids the line. Brackets give the direction of the field that is absorbed. Only the main shares of the kinetic energy are given.", "The remaining notes are on the crystal's structure and ground state.", "Without a U, the gap in r²SCAN+rVV10 of a compound with moments on an open d shell can be several times too narrow.", "r²SCAN+rVV10 can choose the wrong magnetic order, or give one to a crystal that really has none."], "values": {"infrared_active_lines": 39, "strongest_line_cm-1": 342, "its_intensity_km_per_mol": 336, "total_intensity_km_per_mol": 1328, "highest_polar_longitudinal_frequency_cm-1": 377, "lines": [{"frequency_cm-1": 26, "symmetry": "Au (∥ b)", "relative_intensity": 4, "raman_active": false, "kinetic_energy": "Rb 69%, S 19%"}, {"frequency_cm-1": 30, "symmetry": "Au (∥ b)", "relative_intensity": 1, "raman_active": false, "kinetic_energy": "Rb 63%, S 23%"}, {"frequency_cm-1": 37, "symmetry": "Bu (⊥ b)", "relative_intensity": 2, "raman_active": false, "kinetic_energy": "Rb 94%"}, {"frequency_cm-1": 39, "symmetry": "Bg", "relative_intensity": null, "raman_active": true, "kinetic_energy": "Rb 88%"}, {"frequency_cm-1": 39, "symmetry": "Ag", "relative_intensity": null, "raman_active": true, "kinetic_energy": "Rb 91%"}, {"frequency_cm-1": 41, "symmetry": "Ag", "relative_intensity": null, "raman_active": true, "kinetic_energy": "Rb 94%"}, {"frequency_cm-1": 42, "symmetry": "Bg", "relative_intensity": null, "raman_active": true, "kinetic_energy": "Rb 95%"}, {"frequency_cm-1": 52, "symmetry": "Au (∥ b)", "relative_intensity": 0, "raman_active": false, "kinetic_energy": "Rb 91%"}, {"frequency_cm-1": 53, "symmetry": "Bu (⊥ b)", "relative_intensity": 0, "raman_active": false, "kinetic_energy": "Rb 85%"}, {"frequency_cm-1": 54, "symmetry": "Ag", "relative_intensity": null, "raman_active": true, "kinetic_energy": "Rb 84%"}, {"frequency_cm-1": 60, "symmetry": "Au (∥ b)", "relative_intensity": 2, "raman_active": false, "kinetic_energy": "Rb 77%"}, {"frequency_cm-1": 60, "symmetry": "Ag", "relative_intensity": null, "raman_active": true, "kinetic_energy": "Rb 80%, S 18%"}, {"frequency_cm-1": 63, "symmetry": "Bu (⊥ b)", "relative_intensity": 0, "raman_active": false, "kinetic_energy": "Rb 82%"}, {"frequency_cm-1": 63, "symmetry": "Bg", "relative_intensity": null, "raman_active": true, "kinetic_energy": "Rb 77%, S 20%"}, {"frequency_cm-1": 66, "symmetry": "Ag", "relative_intensity": null, "raman_active": true, "kinetic_energy": "Rb 83%, S 16%"}, {"frequency_cm-1": 66, "symmetry": "Bu (⊥ b)", "relative_intensity": 2, "raman_active": false, "kinetic_energy": "Rb 88%"}, {"frequency_cm-1": 68, "symmetry": "Bg", "relative_intensity": null, "raman_active": true, "kinetic_energy": "Rb 91%"}, {"frequency_cm-1": 68, "symmetry": "Bg", "relative_intensity": null, "raman_active": true, "kinetic_energy": "Rb 91%"}, {"frequency_cm-1": 69, "symmetry": "Au (∥ b)", "relative_intensity": 0, "raman_active": false, "kinetic_energy": "Rb 86%"}, {"frequency_cm-1": 70, "symmetry": "Ag", "relative_intensity": null, "raman_active": true, "kinetic_energy": "Rb 79%, S 17%"}, {"frequency_cm-1": 73, "symmetry": "Au (∥ b)", "relative_intensity": 0, "raman_active": false, "kinetic_energy": "Rb 97%"}, {"frequency_cm-1": 74, "symmetry": "Bg", "relative_intensity": null, "raman_active": true, "kinetic_energy": "Rb 86%"}, {"frequency_cm-1": 77, "symmetry": "Bu (⊥ b)", "relative_intensity": 0, "raman_active": false, "kinetic_energy": "Rb 69%, S 19%"}, {"frequency_cm-1": 79, "symmetry": "Bu (⊥ b)", "relative_intensity": 1, "raman_active": false, "kinetic_energy": "Rb 92%"}, {"frequency_cm-1": 81, "symmetry": "Au (∥ b)", "relative_intensity": 0, "raman_active": false, "kinetic_energy": "Rb 85%"}, {"frequency_cm-1": 84, "symmetry": "Ag", "relative_intensity": null, "raman_active": true, "kinetic_energy": "Rb 92%"}, {"frequency_cm-1": 86, "symmetry": "Bu (⊥ b)", "relative_intensity": 4, "raman_active": false, "kinetic_energy": "Rb 65%, S 20%"}, {"frequency_cm-1": 86, "symmetry": "Bg", "relative_intensity": null, "raman_active": true, "kinetic_energy": "Rb 81%"}, {"frequency_cm-1": 88, "symmetry": "Ag", "relative_intensity": null, "raman_active": true, "kinetic_energy": "Rb 87%"}, {"frequency_cm-1": 88, "symmetry": "Bg", "relative_intensity": null, "raman_active": true, "kinetic_energy": "Rb 88%"}, {"frequency_cm-1": 91, "symmetry": "Ag", "relative_intensity": null, "raman_active": true, "kinetic_energy": "Rb 95%"}, {"frequency_cm-1": 97, "symmetry": "Au (∥ b)", "relative_intensity": 0, "raman_active": false, "kinetic_energy": "Rb 42%, S 35%, Fe 23%"}, {"frequency_cm-1": 99, "symmetry": "Bg", "relative_intensity": null, "raman_active": true, "kinetic_energy": "Rb 96%"}, {"frequency_cm-1": 100, "symmetry": "Au (∥ b)", "relative_intensity": 0, "raman_active": false, "kinetic_energy": "Rb 87%"}, {"frequency_cm-1": 100, "symmetry": "Bu (⊥ b)", "relative_intensity": 13, "raman_active": false, "kinetic_energy": "Rb 61%, S 25%"}, {"frequency_cm-1": 108, "symmetry": "Ag", "relative_intensity": null, "raman_active": true, "kinetic_energy": "S 52%, Rb 34%", "motion": "turns Fe₂S₆ groups"}, {"frequency_cm-1": 111, "symmetry": "Bg", "relative_intensity": null, "raman_active": true, "kinetic_energy": "S 69%, Rb 27%", "motion": "turns Fe₂S₆ groups"}, {"frequency_cm-1": 112, "symmetry": "Bu (⊥ b)", "relative_intensity": 17, "raman_active": false, "kinetic_energy": "Rb 49%, S 30%, Fe 21%"}, {"frequency_cm-1": 113, "symmetry": "Ag", "relative_intensity": null, "raman_active": true, "kinetic_energy": "S 67%, Rb 26%", "motion": "turns Fe₂S₆ groups"}, {"frequency_cm-1": 115, "symmetry": "Bg", "relative_intensity": null, "raman_active": true, "kinetic_energy": "S 51%, Fe 27%, Rb 22%", "motion": "turns Fe₂S₆ groups"}, {"frequency_cm-1": 115, "symmetry": "Au (∥ b)", "relative_intensity": 19, "raman_active": false, "kinetic_energy": "Rb 55%, S 35%"}, {"frequency_cm-1": 118, "symmetry": "Au (∥ b)", "relative_intensity": 10, "raman_active": false, "kinetic_energy": "Rb 44%, S 32%, Fe 24%"}, {"frequency_cm-1": 119, "symmetry": "Bu (⊥ b)", "relative_intensity": 9, "raman_active": false, "kinetic_energy": "Rb 40%, Fe 31%, S 29%"}, {"frequency_cm-1": 124, "symmetry": "Ag", "relative_intensity": null, "raman_active": true, "kinetic_energy": "S 40%, Fe 38%, Rb 22%"}, {"frequency_cm-1": 126, "symmetry": "Bg", "relative_intensity": null, "raman_active": true, "kinetic_energy": "S 40%, Fe 31%, Rb 28%"}, {"frequency_cm-1": 129, "symmetry": "Bu (⊥ b)", "relative_intensity": 0, "raman_active": false, "kinetic_energy": "S 77%", "motion": "bends Fe₂S₆ groups"}, {"frequency_cm-1": 131, "symmetry": "Au (∥ b)", "relative_intensity": 0, "raman_active": false, "kinetic_energy": "S 83%", "motion": "bends Fe₂S₆ groups"}, {"frequency_cm-1": 147, "symmetry": "Au (∥ b)", "relative_intensity": 2, "raman_active": false, "kinetic_energy": "S 76%", "motion": "bends Fe₂S₆ groups"}, {"frequency_cm-1": 147, "symmetry": "Ag", "relative_intensity": null, "raman_active": true, "kinetic_energy": "S 61%, Fe 31%", "motion": "bends Fe₂S₆ groups"}, {"frequency_cm-1": 148, "symmetry": "Bu (⊥ b)", "relative_intensity": 10, "raman_active": false, "kinetic_energy": "S 77%, Rb 16%", "motion": "bends Fe₂S₆ groups"}, {"frequency_cm-1": 148, "symmetry": "Bg", "relative_intensity": null, "raman_active": true, "kinetic_energy": "S 56%, Fe 37%", "motion": "bends Fe₂S₆ groups"}, {"frequency_cm-1": 156, "symmetry": "Au (∥ b)", "relative_intensity": 2, "raman_active": false, "kinetic_energy": "S 84%", "motion": "bends Fe₂S₆ groups"}, {"frequency_cm-1": 158, "symmetry": "Bu (⊥ b)", "relative_intensity": 10, "raman_active": false, "kinetic_energy": "S 86%", "motion": "bends Fe₂S₆ groups"}, {"frequency_cm-1": 165, "symmetry": "Ag", "relative_intensity": null, "raman_active": true, "kinetic_energy": "S 76%", "motion": "bends Fe₂S₆ groups"}, {"frequency_cm-1": 168, "symmetry": "Bg", "relative_intensity": null, "raman_active": true, "kinetic_energy": "S 78%", "motion": "bends Fe₂S₆ groups"}, {"frequency_cm-1": 174, "symmetry": "Ag", "relative_intensity": null, "raman_active": true, "kinetic_energy": "S 54%, Fe 45%", "motion": "bends Fe₂S₆ groups"}, {"frequency_cm-1": 175, "symmetry": "Bg", "relative_intensity": null, "raman_active": true, "kinetic_energy": "S 75%, Fe 16%", "motion": "bends Fe₂S₆ groups"}, {"frequency_cm-1": 178, "symmetry": "Ag", "relative_intensity": null, "raman_active": true, "kinetic_energy": "S 78%", "motion": "bends Fe₂S₆ groups"}, {"frequency_cm-1": 182, "symmetry": "Bg", "relative_intensity": null, "raman_active": true, "kinetic_energy": "S 62%, Fe 36%", "motion": "bends Fe₂S₆ groups"}, {"frequency_cm-1": 184, "symmetry": "Au (∥ b)", "relative_intensity": 1, "raman_active": false, "kinetic_energy": "S 86%", "motion": "bends Fe₂S₆ groups"}, {"frequency_cm-1": 185, "symmetry": "Bu (⊥ b)", "relative_intensity": 3, "raman_active": false, "kinetic_energy": "S 88%", "motion": "bends Fe₂S₆ groups"}, {"frequency_cm-1": 201, "symmetry": "Ag", "relative_intensity": null, "raman_active": true, "kinetic_energy": "S 85%", "motion": "bends Fe₂S₆ groups"}, {"frequency_cm-1": 203, "symmetry": "Bu (⊥ b)", "relative_intensity": 15, "raman_active": false, "kinetic_energy": "S 87%", "motion": "bends Fe₂S₆ groups"}, {"frequency_cm-1": 204, "symmetry": "Bg", "relative_intensity": null, "raman_active": true, "kinetic_energy": "S 88%", "motion": "bends Fe₂S₆ groups"}, {"frequency_cm-1": 206, "symmetry": "Au (∥ b)", "relative_intensity": 0, "raman_active": false, "kinetic_energy": "S 90%", "motion": "bends Fe₂S₆ groups"}, {"frequency_cm-1": 284, "symmetry": "Ag", "relative_intensity": null, "raman_active": true, "kinetic_energy": "S 71%, Fe 28%", "motion": "stretches Fe–S antisymmetrically"}, {"frequency_cm-1": 285, "symmetry": "Bg", "relative_intensity": null, "raman_active": true, "kinetic_energy": "S 72%, Fe 28%", "motion": "stretches Fe–S antisymmetrically"}, {"frequency_cm-1": 299, "symmetry": "Bu (⊥ b)", "relative_intensity": 12, "raman_active": false, "kinetic_energy": "S 84%, Fe 16%", "motion": "stretches Fe–S"}, {"frequency_cm-1": 301, "symmetry": "Au (∥ b)", "relative_intensity": 1, "raman_active": false, "kinetic_energy": "S 83%, Fe 16%", "motion": "stretches Fe–S"}, {"frequency_cm-1": 322, "symmetry": "Bu (⊥ b)", "relative_intensity": 76, "raman_active": false, "kinetic_energy": "S 70%, Fe 30%", "motion": "stretches Fe–S"}, {"frequency_cm-1": 326, "symmetry": "Au (∥ b)", "relative_intensity": 23, "raman_active": false, "kinetic_energy": "S 71%, Fe 29%", "motion": "stretches Fe–S"}, {"frequency_cm-1": 331, "symmetry": "Ag", "relative_intensity": null, "raman_active": true, "kinetic_energy": "S 97%", "motion": "stretches Fe–S symmetrically"}, {"frequency_cm-1": 333, "symmetry": "Bg", "relative_intensity": null, "raman_active": true, "kinetic_energy": "S 99%", "motion": "stretches Fe–S symmetrically"}, {"frequency_cm-1": 336, "symmetry": "Au (∥ b)", "relative_intensity": 26, "raman_active": false, "kinetic_energy": "S 57%, Fe 43%", "motion": "stretches Fe–S"}, {"frequency_cm-1": 337, "symmetry": "Ag", "relative_intensity": null, "raman_active": true, "kinetic_energy": "S 60%, Fe 40%", "motion": "stretches Fe–S"}, {"frequency_cm-1": 342, "symmetry": "Au (∥ b)", "relative_intensity": 15, "raman_active": false, "kinetic_energy": "S 56%, Fe 44%", "motion": "stretches Fe–S antisymmetrically"}, {"frequency_cm-1": 342, "symmetry": "Bu (⊥ b)", "relative_intensity": 100, "raman_active": false, "kinetic_energy": "S 57%, Fe 43%", "motion": "stretches Fe–S"}, {"frequency_cm-1": 344, "symmetry": "Bg", "relative_intensity": null, "raman_active": true, "kinetic_energy": "S 59%, Fe 40%", "motion": "stretches Fe–S antisymmetrically"}, {"frequency_cm-1": 354, "symmetry": "Bu (⊥ b)", "relative_intensity": 9, "raman_active": false, "kinetic_energy": "S 59%, Fe 41%", "motion": "stretches Fe–S"}, {"frequency_cm-1": 355, "symmetry": "Ag", "relative_intensity": null, "raman_active": true, "kinetic_energy": "S 64%, Fe 36%", "motion": "stretches Fe–S symmetrically"}, {"frequency_cm-1": 361, "symmetry": "Bg", "relative_intensity": null, "raman_active": true, "kinetic_energy": "S 63%, Fe 37%", "motion": "stretches Fe–S symmetrically"}]}, "structure": {"cell": {"a": 7.924, "b": 12.754, "c": 10.262, "beta": 127.07}, "sites": [["Rb", "4e", 0.1121, 0.1349, 0.4853], ["Rb", "4e", 0.1441, 0.0758, 0.8886], ["Rb", "4e", 0.3725, 0.6874, 0.578], ["Fe", "4e", 0.4379, 0.0557, 0.3491], ["S", "4e", 0.1509, 0.1602, 0.196], ["S", "4e", 0.3603, 0.6096, 0.883], ["S", "4e", 0.3815, 0.5531, 0.2553]], "relaxed_in": "r²SCAN+rVV10", "starting_structure": "a calculated one from the Materials Project"}, "ground_state": {"method": "r²SCAN+rVV10", "program": "dft", "energy_above_hull_meV_per_atom": 0, "magnetic_order": "antiferromagnetic"}, "notes_on_the_results": {"notes": ["The Born charges, as means over directions and each element's atoms, are 1.19 for Rb, 1.70 for Fe and −1.76 for S. A line's dipole needn't follow from the mean Born charges, since their principal values run from 0.89 to 1.56 for Rb, from 0.96 to 2.28 for Fe and from −3.13 to −0.72 for S."]}, "run_times": {"this_property": ["r²SCAN+rVV10 finite-difference Γ-point phonons with their ground state (56 atoms, 12 k-points, spin-polarised): 25 min on 16 vCPUs (AMD EPYC).", "r²SCAN+rVV10 single point with Berry-phase polarisation, 43 runs (56 atoms, 3×3×3 k-mesh, spin-polarised): 28 s to 2.7 min each on 16 vCPUs, summing to 83 min.", "HSE06 single point (56 atoms, 4 k-points, spin-polarised): 2.0 min on 16 vCPUs (AMD EPYC).", "HSE06 DFPT permittivity and Born charges with their ground state (56 atoms, 4 k-points, further k-points of its own for the field's response, spin-polarised): 24 min on 32 vCPUs (AMD EPYC).", "Together these used 42 vCPU-hours."]}}